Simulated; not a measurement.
{"formula": "Ni2Pt", "space_group": "Cmcm", "property": "electric field gradients and quadrupole couplings", "method": {"name": "r²SCAN", "program": "our DFT code", "known_error": "These runs use our DFT code's usual PAW data, as the ground state did."}, "notes": ["The gradients are for atoms at rest. Vzz is the tensor's principal value of largest size. A coupling is the size of eQVzz/h, for the isotope's tabulated quadrupole moment Q (Stone, IAEA, INDC(NDS)-0833, 2021). A site's number counts its element's sites in the structure's order.", "Spin–orbit coupling is left out, which can move the gradients at and beside Pt. In our tests it moved some heavy elements' by next to nothing, and Bi's in Bi₂Se₃ by over half.", "We haven't compared a gradient at Pt with measurement, so the known error doesn't cover it.", "The gradients are those of the magnetic state, whose order, uneven filling of the orbitals or slight distortion can give a site a gradient or an asymmetry that the structure's symmetry forbids. Where it makes a site's atoms differ, the largest is given. An NQR line leaves out the hyperfine field of that order, which would split it.", "The remaining notes are on the crystal's structure and ground state.", "r²SCAN can give a metal moments that are too large, or that the real one lacks, and can choose the wrong order."], "caution": "Some of these results are doubtful; see the notes after them.", "values": {"sites": {"Ni1": {"Vzz_1e21_V_per_m2": 1.69, "asymmetry": 0.1, "isotope": "61Ni", "quadrupole_coupling_size_MHz": 6.64, "highest_NQR_line_MHz": 3.32}, "Ni2": {"Vzz_1e21_V_per_m2": 0.92, "asymmetry": 0.07, "isotope": "61Ni", "quadrupole_coupling_size_MHz": 3.61, "highest_NQR_line_MHz": 1.81}, "Pt": {"Vzz_1e21_V_per_m2": 4.26, "asymmetry": 0.12, "Vzz_axis": "along a"}}}, "structure": {"cell": {"a": 3.616, "b": 11.018, "c": 3.703}, "sites": [["Ni", "4c", 0, 0.0881, 0.25], ["Ni", "4c", 0, 0.749, 0.25], ["Pt", "4c", 0, 0.4113, 0.25]], "relaxed_in": "r²SCAN", "starting_structure": "a calculated one from the Alexandria database"}, "ground_state": {"method": "r²SCAN", "program": "our DFT code", "energy_above_hull_meV_per_atom": 7, "magnetic_order": "ferromagnetic"}, "notes_on_the_results": {"notes": ["By Löwdin's projections in our DFT code, Pt's d orbitals hold 9.05 electrons, and dxy + dx²−y² − (dxz + dyz)/2 − dz² is −0.03, with z along the axis of Vzz. These counts move charge from anions to cations, so they compare only between sites with like neighbours, and to about 0.03 electron. A positive imbalance makes Vzz more positive, but uneven p orbitals, which aren't counted, often outweigh it.", "The gradient at Pt is what is left of large parts that cancel.", "The gradient at Ni1 and Ni2 is less sure than the known error says. In our repeats of gradients over 0.3 × 10²¹ V/m² that passed our other checks, our DFT code's and VASP's sizes differed by over a quarter at 17 of 48 sites of Ni, against 4% of the sites of most other elements.", "At Ni1 and Ni2, a coarser mesh of k-points may change the gradient by up to a quarter, or by 0.04 × 10²¹ V/m² where it is small."]}, "run_times": {"this_property": ["Our DFT code, r²SCAN single point with electric field gradients (6 atoms, 5,346 k-points, spin-polarised): 88 s on 16 vCPUs (Intel Xeon).", "Our DFT code, r²SCAN single point with electric field gradients on a coarser k-mesh as a check (6 atoms, 2,700 k-points, spin-polarised): 59 s on 16 vCPUs (Intel Xeon).", "Our DFT code, r²SCAN single point (6 atoms, 1,200 k-points, spin-polarised): 2.6 min on 4 vCPUs (AMD EPYC).", "Together these used 50 vCPU-minutes."]}}